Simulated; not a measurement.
{"formula": "FeIn2Te3Se", "space_group": "P1", "property": "Bader charges", "method": {"name": "r²SCAN+rVV10, with Bader's analysis of the density", "program": "our DFT code", "known_error": "In our tests on over 100 crystals, our DFT code's and VASP's mean charges of an element differed by 0.01 e in the median, and by about 0.3 e at most, in perchlorates, where our DFT code's match a calculation with all the electrons."}, "notes": ["A Bader charge is not an oxidation state: in a salt it's usually smaller, and in an alloy it also counts how the atoms share the space.", "Our own script averages the atoms' charges, and gives any maximum of the density on a bond between two like atoms of a non-metal or metalloid to those atoms.", "The values leave out spin–orbit coupling.", "The remaining notes are on the crystal's structure and ground state.", "Without a U, the gap in r²SCAN+rVV10 of a compound with moments on an open d shell can be several times too narrow.", "r²SCAN+rVV10 can choose the wrong magnetic order, or give one to a crystal that really has none."], "structure": {"cell": {"a": 6.067, "b": 6.12, "c": 7.366, "alpha": 65.58, "beta": 65.7, "gamma": 89.4}, "sites": [["Fe", "1a", 0, 0, 0], ["In", "1a", 0.5169, 0.4737, 0.0131], ["In", "1a", 0.7634, 0.2353, 0.5243], ["Te", "1a", 0.1381, 0.0617, 0.2735], ["Te", "1a", 0.3569, 0.8518, 0.7466], ["Te", "1a", 0.6141, 0.6401, 0.2778], ["Se", "1a", 0.9127, 0.3695, 0.7579]], "relaxed_in": "r²SCAN+rVV10", "starting_structure": "a calculated one from the Open Quantum Materials Database"}, "values": {"mean_charges_e": {"Fe": 0.79, "In": 0.87, "Te": -0.57, "Se": -0.81}, "mean_basin_volumes_Å3": {"Fe": 16.3, "In": 23.5, "Te": 41.5, "Se": 34.9}}, "ground_state": {"method": "r²SCAN+rVV10", "program": "our DFT code", "energy_above_hull_meV_per_atom": 51, "magnetic_order": "antiferromagnetic"}, "run_times": {"this_property": ["Our DFT code, r²SCAN+rVV10 single point with Bader charges (14 atoms, 90 k-points, spin-polarised): 1.7 min on 16 vCPUs (AMD EPYC)."]}}